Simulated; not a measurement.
{"formula": "Ba6Pt2AgAu", "space_group": "R3", "property": "orbital make-up of the electronic states", "method": {"name": "r²SCAN, with Löwdin's projections of the states", "program": "our DFT code", "known_error": "In our tests on 61 crystals, our DFT code and VASP agreed within 0.05 eV on a centre and 1 point on a share nine times in ten, but another choice of orbitals often changes a share by 10 to 60% of itself, and typically moves a centre by 0.1 eV, or by 0.3 for an early metal's d and 0.7 for a metal's p."}, "notes": ["Our DFT code projects the states on free atoms' orbitals, made orthogonal by Löwdin's method, and our own script averages over energy, so counts and shares are approximate.", "A shell's centre is the mean energy of the middle 80% of its filled states, over all its element's atoms, and its marks are the means around their 10% and 90% points. Its count includes its share of the bonds, so a formally empty shell has one too.", "Energies are from the Fermi level, and states are counted down to −12 eV, or −17 for Ba 5p. A shell may have gaps between its marks, so its centre is a mean and needn't be a level. Weight in a distant band can pull a mark far out, and the centre too.", "Densities of states are of both spins, and are converged to about 5%, except beside narrow peaks and in dips. Those at the Fermi level are averaged over about 0.1 eV, so beside a steep edge they take in its tail.", "The rest of the states lies in shells that aren't named, such as most elements' outer s, or in no orbital, as between the atoms. Most metals' empty p shells aren't projected on, so their neighbours' counts and shares take in part of that weight.", "The empty d shell of Ba is projected on for the shares, and not for the counts.", "The d shell of Ba is wide enough to take in part of the neighbours' states, so its weight at the Fermi level can be too high.", "These states are calculated without spin–orbit coupling, which would split Au 5d, Ba 5p and Pt 5d."], "structure": {"cell": {"a": 8.095, "c": 22.253}, "sites": [["Ba", "9b", 0.0054, 0.3652, 0], ["Ba", "9b", 0.008, 0.6302, 0.5013], ["Pt", "3a", 0, 0, 0.248], ["Pt", "3a", 0, 0, 0.7457], ["Ag", "3a", 0, 0, 0.4356], ["Au", "3a", 0, 0, 0.9323]], "relaxed_in": "r²SCAN", "starting_structure": "a calculated one from the Alexandria database"}, "values": {"filled_shells": {"Ba 5p": {"electrons_per_atom": 6.0, "centre_eV": -14.21, "lower_mark_eV": -14.4, "upper_mark_eV": -14.1}, "Pt 5d": {"electrons_per_atom": 9.5, "centre_eV": -2.83, "lower_mark_eV": -3.0, "upper_mark_eV": -2.5}, "Ag 4d": {"electrons_per_atom": 9.9, "centre_eV": -4.99, "lower_mark_eV": -5.0, "upper_mark_eV": -4.9}, "Au 5d": {"electrons_per_atom": 9.9, "centre_eV": -4.68, "lower_mark_eV": -4.7, "upper_mark_eV": -4.6}}, "states_at_the_fermi_level_per_eV_per_atom": 0.44, "mean_states_per_eV_per_atom_in_ranges_from_the_fermi_level": {"−1.5 to 0 eV": 0.4, "−0.3 to 0 eV": 0.63, "0 to 0.3 eV": 0.57, "0 to 1.5 eV": 1.1}, "shares_at_the_fermi_level_percent": {"Ba 5d": 62, "Pt 5d": 2, "the rest": 35}, "states_at_the_fermi_level_per_eV_per_atom_of_its_element": {"Ba 5d": 0.46, "Pt 5d": 0.046, "Ag 4d": 0.01, "Au 5d": 0.014}}, "ground_state": {"method": "r²SCAN", "program": "our DFT code", "energy_above_hull_meV_per_atom": 52, "magnetic_order": "none"}, "notes_on_the_results": {"notes": ["Within 1.5 eV of the Fermi level the density of states, per eV and atom and averaged over about 0.1 eV, is highest (1.64) at +1.35 eV. Unaveraged, it is under 0.002, as in a gap or a very light band, from about −2.22 to −0.92 eV."]}, "run_times": {"this_property": ["Our DFT code, r²SCAN single point with density of states, 2 runs (10 atoms, 6×6×6 k-mesh, 10×10×10 k-mesh for the density of states): 71 to 80 s each on 16 vCPUs (AMD EPYC).", "Of these, the runs added for the analysis of the shells (methods run: r²SCAN) used 19 vCPU-minutes.", "Of these, the runs added for the analysis of the Fermi level (methods run: r²SCAN) used 21 vCPU-minutes.", "A calculation may also rest on runs that weren't added for it."]}}